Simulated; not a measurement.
{"formula": "Lu6WO12", "space_group": "R-3", "property": "Seebeck coefficient against doping and temperature", "of": {"carriers": "holes"}, "method": {"name": "Boltzmann equation at a constant relaxation time, on r²SCAN's bands with spin–orbit coupling", "program": "The DFT code and BoltzTraP2 26.3.1"}, "notes": ["r²SCAN puts lutetium's filled 4f level too high, which may make the holes too heavy. In our tests on 66 wide-gap oxides of Lu, their conductivity mass in r²SCAN was typically 1.5 times that on HSE06's bands, and in 20 it was over twice that.", "BoltzTraP2 interpolated the bands from 62 k-points that symmetry leaves distinct, and misses further points near the edges by about 2 meV.", "Each mass is that of one parabolic band with as many holes and the same conductivity or Seebeck coefficient.", "The values without an axis are for grains of all orientations side by side.", "While one sign of carrier conducts, the coefficient depends on how the relaxation time changes with energy, and not on its length. The second set of values has scattering in proportion to the density of states, which in doped crystals missed measurements by more, nearly always falling short, and sometimes had the wrong sign.", "Doping only moves the Fermi level in the static crystal's bands, which is crude at 10²¹ per cm³. Phonon drag and polarons are left out, and whether the crystal can be so doped or so heated isn't calculated.", "The remaining notes are on the crystal's structure and ground state.", "In a wide-gap oxide of Ti, V, Nb, Ta, Mo or W, the gap in r²SCAN is typically 0 to 15% below the measured edge of absorption, by our tests.", "With spin–orbit coupling a gap in r²SCAN is usually too narrow, so it needn't be nearer the real one than the gap without."], "caution": "Some of these results are doubtful; see the notes after them.", "structure": {"cell": {"a": 9.601, "c": 9.118}, "sites": [["Lu", "18f", 0.0395, 0.2535, 0.6422], ["W", "3a", 0, 0, 0], ["O", "18f", 0.0301, 0.2209, 0.3981], ["O", "18f", 0.0338, 0.1836, 0.8852]], "relaxed_in": "r²SCAN", "starting_structure": "a calculated one from the Alexandria database"}, "values": {"net_doping_per_cm3": [1e+18, 1e+19, 1e+20, 1e+21], "seebeck_coefficient_microvolt_per_K": {"300 K": [754, 555, 358, 164], "600 K": [805, 607, 408, 209], "900 K": [832, 633, 435, 235]}, "seebeck_coefficient_with_scattering_by_density_of_states_microvolt_per_K": {"300 K": [666, 468, 276, 120], "600 K": [775, 577, 379, 190], "900 K": [820, 622, 424, 228]}, "seebeck_coefficient_by_axis_microvolt_per_K": {"a": {"300 K": [759, 561, 363, 168], "600 K": [807, 609, 410, 210], "900 K": [832, 634, 435, 235]}, "c": {"300 K": [732, 534, 337, 148], "600 K": [796, 597, 399, 201], "900 K": [829, 631, 433, 234]}}, "conductivity_over_relaxation_time_1e18_per_ohm_m_s": {"300 K": [0.0049, 0.049, 0.48, 4.4], "600 K": [0.0032, 0.032, 0.32, 3.0], "900 K": [0.0024, 0.024, 0.24, 2.2]}, "conductivity_over_relaxation_time_by_axis_1e18_per_ohm_m_s": {"a": {"300 K": [0.0058, 0.058, 0.58, 5.3], "600 K": [0.004, 0.04, 0.39, 3.7], "900 K": [0.003, 0.03, 0.29, 2.8]}, "c": {"300 K": [0.003, 0.03, 0.29, 2.4], "600 K": [0.0018, 0.018, 0.17, 1.6], "900 K": [0.0013, 0.013, 0.13, 1.2]}}, "fermi_level_below_the_valence_band_top_eV": {"300 K": [-0.16, -0.1, -0.04, 0.03], "600 K": [-0.38, -0.26, -0.14, -0.02], "900 K": [-0.62, -0.44, -0.26, -0.08]}, "conductivity_mass_in_electron_masses": {"300 K": [5.7, 5.8, 5.8, 6.5], "600 K": [8.7, 8.7, 8.8, 9.5], "900 K": [12, 12, 12, 13]}, "seebeck_mass_in_electron_masses": {"300 K": [7.5, 7.5, 7.5, 7.0], "600 K": [5.6, 5.6, 5.5, 5.2], "900 K": [4.6, 4.6, 4.5, 4.3]}, "highest_power_factor_over_relaxation_time_1e10_W_per_m_K2_s": {"300 K": 12, "600 K": 13, "900 K": 12}, "doping_at_that_power_factor_per_cm3": {"300 K": 8e+20, "600 K": 1e+21, "900 K": 1e+21}, "seebeck_coefficient_at_that_power_factor_microvolt_per_K": {"300 K": 187, "600 K": 209, "900 K": 235}, "gap_of_these_bands_eV": 2.81}, "ground_state": {"method": "r²SCAN", "program": "dft", "energy_above_hull_meV_per_atom": 0, "magnetic_order": "none"}, "notes_on_the_results": {"notes": ["The holes are so heavy that they may hop rather than move in bands, which the calculation assumes.", "The bands have a gap of 2.81 eV, against a gap of 3.05 eV without spin–orbit coupling.", "Within 0.3 eV of their top, the valence bands have maxima at Γ (one valley), at Γ (one valley, 0.12 eV lower) and at Γ (one valley, 0.27 eV lower).", "The highest power factor is sought among the dopings of 10¹⁷ to 10²¹ per cm³ that give the coefficient the carriers' own sign, and leave the Fermi level within 0.5 eV of the gap. At 600 and 900 K it is still rising at one of those limits."], "on_the_method": {"known_error": "In our only tests with gaps over 1 eV in r²SCAN, on three oxides and TiCoSb, whose gaps reach 2.2 eV, it fell short of all 14 measured coefficients, typically by a third."}}, "run_times": {"this_property": ["r²SCAN+SOC single point with band energies, 2 runs (19 atoms, 54 k-points): 27 s (bands at 32 k-points) and 46 s (bands at 70 k-points) on 16 vCPUs (AMD EPYC).", "BoltzTraP2, band interpolation and Boltzmann transport (19 atoms, 27 bands, 62 irreducible k-points): 8 s on 4 vCPUs (AMD EPYC).", "BoltzTraP2, band interpolation and search for valleys (19 atoms, 27 bands, 62 irreducible k-points): 2 s on 4 vCPUs (AMD EPYC).", "Together these used 20 vCPU-minutes."]}}